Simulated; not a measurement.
{"formula": "RbAg2SbS4", "space_group": "P3_221", "property": "relaxed structure and ground state", "method": {"name": "HSEsol", "program": "dft", "in_general": "The crystal is relaxed with density functional theory in a plane-wave PAW code, using HSEsol, a hybrid of PBEsol with a quarter of exact exchange at short range, with spin. DFT starts from a learned potential's guess (PET-MAD or PET-OMat) where that lies near the starting structure, and from the starting structure too where the guess goes far. A few collinear magnetic orders are tried wherever a moment survives, and the relaxation keeps the starting symmetry unless such an order lowers it. All this is at 0 K, for perfectly ordered crystals, without zero-point energy, spin–orbit coupling, a Hubbard U or long-range dispersion forces. Here r²SCAN relaxes each crystal first and searches its magnetic orders. HSEsol then relaxes it again on a coarser k-mesh, and its energy is corrected to the usual mesh by the change that r²SCAN shows between the two. In HSE06, where we tested it, that leaves an error of about 2 meV per atom in an insulator, and up to 20 in a metal. Where both functionals give a crystal no moments and a gap of over 0.15 eV, and r²SCAN shows that the coarser mesh displaces its structure, that is corrected in the same way.", "caveats": ["HSEsol keeps HSE06's screening length, which HSE06's authors chose partly by its agreement with 13 solids' measured band gaps, and this crystal may have been among them."]}, "structure": {"cell": {"a": 6.605, "c": 16.555}, "sites": [["Rb", "3a", 0.4433, 0, "2/3"], ["Ag", "6c", 0.085, 0.4004, 0.5744], ["Sb", "3b", 0.2825, 0, "1/6"], ["S", "6c", 0.0244, 0.5042, 0.9465], ["S", "6c", 0.0905, 0.7601, 0.5066]], "relaxed_in": "HSEsol", "starting_structure": "a measured one from the Crystallography Open Database", "before_relaxation": {"space_group": "P3_221", "cell": {"a": 6.63, "c": 16.7}, "sites": [["Rb", "3a", 0.443, 0, "2/3"], ["Ag", "6c", 0.0979, 0.3807, 0.5705], ["Sb", "3b", 0.2782, 0, "1/6"], ["S", "6c", 0.0198, 0.4934, 0.9467], ["S", "6c", 0.0924, 0.7598, 0.5079]]}}, "values": {"volume_Å3_per_atom": 26.06, "density_g_per_cm3": 4.39, "formation_energy_eV_per_atom": -0.473, "band_gap_eV": 1.75, "least_direct_gap_eV": 1.84, "magnetic_order": "none"}, "measured": ["Measured at an unlisted temperature: a = 6.630 Å and c = 16.700 Å (Schimek et al., Journal of Solid State Chemistry, 1996; COD 1509707). The relaxed volume is 1.6% smaller. In the measured cell, the relaxed fractional coordinates put every atom within 0.20 Å of its measured place."], "notes_on_the_results": {"notes": ["Relaxed RbAg₂SbS₄: space group P3_221, 24 atoms in the primitive cell, 26.06 Å³ per atom, 4.39 g/cm³", "Neighbours: Rb has 8 S at 3.36 to 3.47 Å. Ag has 4 S at 2.49 to 2.65 Å [AgS₄, with angles of 94 to 139°]. Sb has 4 S (2 at 2.33 and 2 at 2.34 Å) [SbS₄ tetrahedron]. S1 has 1 Sb at 2.33 Å, 2 Ag at 2.50 and 2.65 Å and 2 Rb at 3.39 and 3.47 Å. S2 has 1 Sb at 2.34 Å, 2 Ag at 2.49 and 2.61 Å and 2 Rb at 3.36 and 3.42 Å. The shortest Rb–Ag distance is 3.77 Å and Ag–Sb 3.82 Å.", "DFT ends in this structure both from the starting structure and from a learned potential's guess. Those two relaxations were in r²SCAN, from whose result HSEsol went on.", "Formation energy: −0.473 eV per atom, from bcc Rb (space group Im-3m), fcc Ag (space group Fm-3m), rhombohedral Sb (space group R-3m) and orthorhombic S₈ (space group Fddd).", "Magnetism: no moments.", "r²SCAN had relaxed the crystal to 26.89 Å³ per atom.", "Band gap (HSEsol): 1.75 eV, indirect, from A to Γ. At their nearest, the two edges' k-points lie 0.19 Å⁻¹ apart. The least direct gap is 1.84 eV, at a point near k = (0, 0, 0.07). On this structure r²SCAN's gap is 1.17 eV, and its least direct gap is 1.26 eV. Here k is in the reciprocal axes of the conventional cell."]}, "run_times": {"this_calculation": ["r²SCAN single point, 2 runs (24 atoms, 36 k-points, spin-polarised): 10 to 13 s each on 16 vCPUs (AMD EPYC).", "r²SCAN single point, 3 runs (24 atoms): from 11 s (9 k-points) to 33 s (72 k-points) on 4 vCPUs (AMD EPYC), summing to 69 s.", "r²SCAN relaxation (24 atoms, 36 k-points, 5 steps): 12 s on 16 vCPUs (AMD EPYC).", "r²SCAN relaxation (24 atoms, 9 k-points, 4 steps): 12 s on 4 vCPUs (AMD EPYC).", "HSEsol relaxation (24 atoms, 9 k-points, 6 steps): 11 min on 16 vCPUs (Intel Xeon).", "r²SCAN single point with band energies, 2 runs (24 atoms, 36 k-points): 10 s (bands at 18 k-points) and 14 s (bands at 33 k-points) on 16 vCPUs (AMD EPYC).", "r²SCAN single point with band energies, 3 runs (24 atoms, 36 k-points): from 24 s to 28 s (both of those: bands at 6 k-points) on 4 vCPUs (AMD EPYC), summing to 77 s.", "HSEsol single point with band energies (24 atoms, 36 k-points, bands at 3 k-points): 1.8 min on 32 vCPUs (AMD EPYC).", "Together these used 4.3 vCPU-hours."]}}